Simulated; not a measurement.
{"material": "amorphous SiO₂/largely crystalline HfO₂ with an oxide layer of 50% Li and 50% Ta", "family": "dipole layers between amorphous silica and largely crystalline hafnia", "design": {"dopant": "Li", "codopant": "Ta", "share": 50}, "added_cations_1e14_per_cm2": {"Li": 3.63, "Ta": 3.63}, "method": "Learned potentials made this structure. NEP89 quenched the two films, and PET-MAD relaxed them, and then, with every mass set to 25 u, melted the middle of the stack at 5000 K, held it at 3200 K for 4.5 ps, cooled it to 1400 K in 9 ps and then to 100 K, and relaxed it. r²SCAN at 500 eV (PAW, Γ point, dipole correction) then relaxed it for up to 12 steps, towards 0.12 eV/Å. Atoms tagged 0 stayed where the potentials put them, and those tagged 2 moved as one body. The undoped stacks' and crystalline oxides' values were calculated beforehand in the DFT code, with the same PAW files. A threshold shift is the vacuum step of a blank, which is the same stack with a layer of HfO₂, less this stack's.", "check_against_measurements": "This method missed its check: for six elements, differences between mean shifts were 0.32 V off, where 0.25 was allowed and predicting no change gives 0.44. That supports a large change's direction, and not its size. The other quantities are unchecked. No measured shift was compared for Li.", "limits": "There is no silicon channel, gate metal or fixed charge, and the layer was put at the interface by hand. The potentials have no explicit long-range electrostatics. PET-MAD's energies favour large dipoles more than r²SCAN's do, so it probably exaggerates differences between layers. The slab's free faces can set its gap. The melt's height is fixed by an assumed volume for each oxide, which the added thickness mostly repeats.", "note": "This is one small glass. Its step scatters from glass to glass by 0.6 to 1.2 V, depending on the layer, so only the mean of many is a prediction. A state's shares are as the DFT code divides it among the atoms, and another division would give other shares.", "zero_of_the_shifts": "The blank only adds HfO₂ to HfO₂, which should shift nothing, yet its vacuum step lies 0.26 ± 0.05 V from that of the stack with no layer, for an unknown cause. So the zero of these shifts is unsure by about that much, and those from the blank were mostly more negative than the measured ones.", "threshold_shift_of_all_cells_V": {"mean": -0.584, "standard_error": 0.069, "cells": 128, "mean_from_the_stack_with_no_layer": -0.319}, "r2SCAN": {"vacuum_step_hafnia_less_silica_eV": 0.548, "slab_gap_eV": 3.608, "highest_filled_state_shares": {"Si": 0.0, "O": 0.95, "Hf": 0.05, "Li": 0.0, "Ta": 0.0}, "lowest_empty_state_shares": {"Si": 0.3, "O": 0.66, "Hf": 0.0, "Li": 0.02, "Ta": 0.02}, "threshold_shift_V": -1.796, "largest_force_left_eV_per_angstrom": 0.094, "dopants": {"Li": {"effective_coordination_number": 2.97, "oxygen_bond_angstrom": 1.977, "share_of_its_oxygens_on_Si": 0.5, "share_of_its_oxygens_on_Hf": 0.4}, "Ta": {"effective_coordination_number": 5.16, "oxygen_bond_angstrom": 1.952, "share_of_its_oxygens_on_Si": 0.32, "share_of_its_oxygens_on_Hf": 0.58}}, "Si_O_Si_bridges": 43, "oxygens_on_one_Si": 10, "O_O_bonds": 0}, "structure_from_the_learned_potentials": {"cell_angstrom": [10.5, 10.5, 29.0], "elements": "Si O O O O O O Si O Si O O Si O Si Si O O O O O O O Si O Si Si Si O Si O O Si O Si O O O Si Si O O O O O O Si Si O O O O O O Si Si O O O O O Si Si O O O O Si O Si O Si Hf O O Hf O O Hf Hf Hf O O Hf O O Hf O O O O O O Hf Hf O O Hf O O O O O O O O Hf O O Hf O O Hf Hf O O Hf O O O O O O Hf O Hf O O O Hf O O O Hf Hf Hf Hf O O O O O Hf Hf O O O O Li O Li Ta O Ta Ta O Li O O O Ta Li O O", "tags": "11101010101011101001100101010110001111101001011000011100110100110100000121111222111222112121221211121112111222122122121122212111121221212121222211111111111111111111", "positions_angstrom": [[5.769, 3.573, 13.678], [0.737, 8.96, 11.886], [9.245, 3.175, 13.873], [4.388, 4.452, 6.336], [1.914, 5.822, 11.955], [7.135, 4.186, 6.269], [2.165, 1.968, 12.501], [8.097, 5.47, 6.645], [6.014, 2.296, 14.599], [2.338, 1.19, 6.081], [6.27, 1.501, 10.058], [5.652, 2.505, 7.714], [5.93, 6.332, 9.365], [7.381, 6.129, 10.197], [8.44, 4.312, 14.692], [0.326, 8.301, 8.706], [6.665, 8.989, 14.292], [5.387, 7.601, 8.314], [7.51, 8.94, 7.247], [6.911, 0.34, 12.365], [0.401, 1.221, 14.865], [2.685, 3.723, 8.049], [7.8, 0.941, 7.838], [10.176, 2.862, 10.703], [9.202, 10.196, 5.692], [5.935, 1.368, 11.664], [0.176, 9.542, 6.023], [0.359, 5.608, 11.565], [9.549, 5.746, 5.944], [3.011, 1.314, 11.346], [1.739, 8.391, 9.482], [5.148, 8.707, 6.052], [6.307, 1.23, 8.486], [0.181, 9.492, 7.638], [2.03, 9.08, 10.904], [4.315, 4.229, 13.984], [9.681, 8.334, 9.893], [4.823, 6.358, 10.545], [8.677, 5.168, 9.765], [5.132, 10.328, 6.308], [9.395, 5.6, 14.81], [1.743, 5.409, 6.108], [5.978, 4.854, 8.55], [10.2, 5.669, 10.072], [0.517, 6.892, 7.916], [3.372, 2.291, 10.019], [4.6, 7.462, 11.789], [0.481, 6.482, 6.342], [0.49, 7.967, 5.556], [2.345, 2.781, 5.623], [3.814, 0.568, 5.763], [5.954, 8.351, 11.835], [9.958, 6.774, 12.233], [8.765, 3.566, 10.179], [2.765, 4.144, 6.478], [6.256, 7.944, 6.984], [5.863, 2.97, 12.102], [4.352, 7.525, 16.318], [8.501, 5.274, 8.22], [4.44, 0.801, 11.871], [6.557, 0.323, 5.646], [7.849, 10.387, 6.576], [6.985, 9.235, 12.768], [3.382, 8.472, 11.48], [1.267, 0.123, 5.451], [0.798, 2.603, 9.541], [5.297, 0.058, 7.934], [2.272, 2.344, 8.794], [1.971, 1.234, 7.664], [5.749, 4.013, 7.16], [7.004, 6.656, 6.365], [9.792, 8.272, 11.557], [10.054, 2.211, 23.114], [4.867, 5.345, 17.71], [2.119, 3.967, 19.883], [8.459, 7.993, 18.26], [9.737, 9.72, 18.289], [3.656, 3.96, 23.54], [2.214, 7.458, 22.018], [4.805, 5.708, 23.106], [0.873, 2.371, 19.398], [6.768, 9.028, 17.846], [10.257, 5.315, 17.488], [10.052, 5.71, 23.122], [6.054, 5.709, 21.522], [6.096, 0.458, 23.488], [6.561, 1.472, 16.278], [10.076, 4.023, 19.617], [8.905, 7.461, 23.549], [4.922, 0.259, 16.391], [8.908, 0.467, 23.548], [1.68, 0.485, 19.819], [8.906, 3.959, 23.544], [4.803, 9.205, 23.112], [1.071, 9.09, 19.017], [0.804, 9.203, 21.537], [4.751, 3.932, 19.857], [8.625, 3.964, 18.115], [6.982, 4.643, 13.94], [0.847, 3.962, 23.487], [7.208, 7.536, 19.936], [1.538, 3.924, 14.048], [7.3, 3.974, 19.817], [3.332, 9.207, 21.724], [1.484, 7.715, 17.392], [10.072, 7.422, 19.383], [0.755, 5.777, 19.332], [8.583, 2.211, 21.725], [0.848, 0.46, 23.487], [7.469, 7.46, 22.015], [10.09, 1.67, 11.775], [3.656, 7.458, 23.539], [10.055, 9.209, 23.124], [6.14, 5.758, 19.392], [8.582, 9.212, 21.738], [3.328, 5.708, 21.723], [10.122, 0.591, 16.708], [0.811, 2.209, 21.531], [7.66, 5.885, 18.028], [7.038, 0.393, 19.967], [0.802, 5.713, 21.535], [3.335, 2.207, 21.73], [6.097, 3.965, 23.487], [6.041, 2.124, 19.473], [3.657, 0.456, 23.543], [5.639, 9.286, 19.445], [10.051, 2.193, 17.843], [4.607, 0.631, 19.361], [2.426, 5.466, 17.954], [7.47, 0.461, 22.02], [2.075, 7.376, 19.872], [8.581, 5.711, 21.734], [6.096, 7.455, 23.483], [0.134, 6.571, 16.028], [7.467, 3.961, 22.015], [3.427, 0.629, 17.681], [4.803, 2.208, 23.119], [9.223, 7.915, 16.365], [6.057, 2.215, 21.536], [7.367, 2.228, 17.989], [0.846, 7.46, 23.496], [6.057, 9.204, 21.53], [2.218, 3.958, 22.014], [2.22, 0.457, 22.016], [8.517, 8.896, 12.277], [2.355, 2.456, 17.933], [1.908, 6.425, 14.91], [3.462, 9.17, 18.4], [7.98, 9.099, 15.511], [8.057, 3.697, 16.137], [5.226, 9.041, 15.532], [2.75, 5.384, 13.667], [2.23, 0.143, 10.584], [3.421, 7.247, 17.845], [0.454, 2.417, 13.457], [1.505, 10.45, 17.243], [4.984, 3.603, 10.235], [4.77, 7.317, 19.322], [4.187, 6.637, 13.096], [4.823, 2.548, 17.627], [3.628, 3.938, 18.386], [5.633, 6.117, 16.134], [0.201, 4.004, 11.811], [8.232, 0.432, 15.979]]}, "structure_after_r2SCAN": {"cell_angstrom": [10.5, 10.5, 29.0], "elements": "Si O O O O O O Si O Si O O Si O Si Si O O O O O O O Si O Si Si Si O Si O O Si O Si O O O Si Si O O O O O O Si Si O O O O O O Si Si O O O O O Si Si O O O O Si O Si O Si Hf O O Hf O O Hf Hf Hf O O Hf O O Hf O O O O O O Hf Hf O O Hf O O O O O O O O Hf O O Hf O O Hf Hf O O Hf O O O O O O Hf O Hf O O O Hf O O O Hf Hf Hf Hf O O O O O Hf Hf O O O O Li O Li Ta O Ta Ta O Li O O O Ta Li O O", "tags": "11101010101011101001100101010110001111101001011000011100110100110100000121111222111222112121221211121112111222122122121122212111121221212121222211111111111111111111", "positions_angstrom": [[5.951, 3.618, 13.65], [0.82, 8.969, 11.851], [9.392, 3.212, 13.888], [4.388, 4.452, 6.336], [2.01, 5.824, 11.908], [7.135, 4.186, 6.269], [2.252, 1.987, 12.436], [8.097, 5.47, 6.645], [6.21, 2.341, 14.559], [2.338, 1.19, 6.081], [6.319, 1.536, 10.045], [5.652, 2.505, 7.714], [5.961, 6.334, 9.365], [7.417, 6.135, 10.184], [8.609, 4.383, 14.687], [0.326, 8.301, 8.706], [6.824, 9.005, 14.289], [5.387, 7.601, 8.314], [7.51, 8.94, 7.247], [7.012, 0.35, 12.331], [0.596, 1.218, 14.832], [2.685, 3.723, 8.049], [7.8, 0.941, 7.838], [10.217, 2.87, 10.722], [9.202, 10.196, 5.692], [6.032, 1.391, 11.667], [0.176, 9.542, 6.023], [0.45, 5.615, 11.538], [9.549, 5.746, 5.944], [3.097, 1.313, 11.304], [1.759, 8.397, 9.449], [5.148, 8.707, 6.052], [6.307, 1.23, 8.486], [0.181, 9.492, 7.638], [2.104, 9.081, 10.862], [4.481, 4.256, 13.909], [9.705, 8.334, 9.894], [4.876, 6.376, 10.55], [8.722, 5.177, 9.766], [5.132, 10.328, 6.308], [9.578, 5.657, 14.798], [1.743, 5.409, 6.108], [5.978, 4.854, 8.55], [10.246, 5.676, 10.057], [0.517, 6.892, 7.916], [3.419, 2.289, 9.971], [4.691, 7.501, 11.774], [0.481, 6.482, 6.342], [0.49, 7.967, 5.556], [2.345, 2.781, 5.623], [3.814, 0.568, 5.763], [6.044, 8.389, 11.82], [10.055, 6.781, 12.214], [8.808, 3.581, 10.192], [2.765, 4.144, 6.478], [6.256, 7.944, 6.984], [6.002, 2.996, 12.074], [4.603, 7.527, 16.26], [8.501, 5.274, 8.22], [4.532, 0.833, 11.84], [6.557, 0.323, 5.646], [7.849, 10.387, 6.576], [7.091, 9.251, 12.762], [3.468, 8.489, 11.418], [1.267, 0.123, 5.451], [0.813, 2.601, 9.534], [5.297, 0.058, 7.934], [2.272, 2.344, 8.794], [1.971, 1.234, 7.664], [5.749, 4.013, 7.16], [7.004, 6.656, 6.365], [9.873, 8.276, 11.554], [10.394, 2.242, 23.071], [5.2, 5.366, 17.678], [2.451, 3.991, 19.84], [8.764, 8.026, 18.255], [10.03, 9.76, 18.309], [3.996, 3.991, 23.497], [2.554, 7.489, 21.976], [5.145, 5.739, 23.063], [1.197, 2.4, 19.35], [7.065, 9.05, 17.8], [10.564, 5.339, 17.441], [10.392, 5.741, 23.079], [6.394, 5.74, 21.478], [6.436, 0.489, 23.445], [6.829, 1.562, 16.257], [10.399, 4.049, 19.576], [9.245, 7.492, 23.506], [5.21, 0.318, 16.363], [9.248, 0.498, 23.505], [2.023, 0.518, 19.761], [9.246, 3.99, 23.501], [5.143, 9.237, 23.069], [1.388, 9.12, 18.992], [1.144, 9.234, 21.494], [5.074, 3.968, 19.845], [8.933, 3.983, 18.096], [7.16, 4.7, 13.896], [1.187, 3.993, 23.444], [7.52, 7.58, 19.897], [1.674, 3.932, 14.01], [7.623, 4.008, 19.766], [3.672, 9.238, 21.682], [1.754, 7.722, 17.358], [10.387, 7.441, 19.355], [1.068, 5.811, 19.296], [8.923, 2.242, 21.682], [1.188, 0.491, 23.444], [7.809, 7.491, 21.972], [10.146, 1.677, 11.784], [3.996, 7.489, 23.496], [10.395, 9.241, 23.081], [6.463, 5.796, 19.353], [8.922, 9.243, 21.694], [3.668, 5.74, 21.68], [10.368, 0.576, 16.721], [1.151, 2.24, 21.488], [7.993, 5.933, 18.009], [7.362, 0.414, 19.918], [1.142, 5.744, 21.492], [3.675, 2.238, 21.687], [6.437, 3.996, 23.444], [6.367, 2.137, 19.443], [3.997, 0.487, 23.5], [5.958, 9.321, 19.418], [10.37, 2.218, 17.787], [4.925, 0.655, 19.317], [2.747, 5.494, 17.926], [7.81, 0.492, 21.977], [2.403, 7.405, 19.818], [8.921, 5.742, 21.691], [6.436, 7.486, 23.44], [0.369, 6.624, 16.011], [7.807, 3.993, 21.972], [3.713, 0.656, 17.657], [5.143, 2.24, 23.076], [9.508, 8.01, 16.332], [6.397, 2.246, 21.493], [7.708, 2.23, 17.975], [1.186, 7.492, 23.454], [6.397, 9.236, 21.487], [2.558, 3.989, 21.971], [2.56, 0.488, 21.973], [8.612, 8.911, 12.266], [2.686, 2.493, 17.903], [2.103, 6.439, 14.86], [3.74, 9.197, 18.35], [8.154, 9.151, 15.534], [8.203, 3.774, 16.126], [5.424, 9.092, 15.544], [2.888, 5.384, 13.612], [2.322, 0.139, 10.54], [3.719, 7.273, 17.817], [0.574, 2.425, 13.458], [1.78, 10.487, 17.198], [5.106, 3.561, 10.228], [5.083, 7.351, 19.272], [4.291, 6.688, 13.079], [5.164, 2.591, 17.602], [3.96, 3.971, 18.373], [5.915, 6.157, 16.099], [0.279, 4.02, 11.785], [8.473, 0.487, 15.948]]}, "run_times": ["melt and quench of 2 cells with the learned potential PET-MAD, 64 runs (164 atoms): 1,994 to 6,087 s each on 4 vCPUs (AMD EPYC, Intel Xeon).", "r²SCAN relaxation, 128 runs (164 atoms): 133 to 857 s each on 16 vCPUs (AMD EPYC, Intel Xeon).", "HSE06 single point, 4 runs (164 atoms): 592 to 781 s each on 16 vCPUs (AMD EPYC, Intel Xeon)."]}